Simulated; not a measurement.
{"formula": "Sc2GeO5", "space_group": "C2/c", "property": "vacancy", "of": {"defect": "Ge vacancy", "site": ["Ge", "8f", 0.1674, 0.3938, 0.544], "charge": 0}, "method": {"name": "r²SCAN supercell, relaxed in a fixed cell", "program": "dft", "known_error": "In 25 pure metals the vacancy's energy was 0.3 eV from the measured one on average and up to 1.1 eV off, and five vacancies other than O's in compounds with a gap were 0.2 to 1.1 eV too low; no alloy or metallic compound was checked, and of magnetic compounds only two oxides, whose O vacancies were 0.3 and 0.9 eV too high."}, "notes": ["Those differ slightly, which adds to the error of any difference between the runs, and can by itself fail a check.", "It is in a supercell of 96 atoms that repeats every 10.5 Å.", "In the compound the chemical potential of Ge is at most its element's, and wherever it is lower, the vacancy costs less by as much.", "Only the neutral defect was calculated, though in a crystal with a gap a charged one may cost less.", "An element's sites are numbered in the order in which the structure lists them.", "The remaining notes are on the crystal's structure and ground state.", "The gap in r²SCAN is typically 20 to 30% too narrow, by our tests."], "caution": "The crystal's structure or ground state is in some doubt; see the notes after the results.", "values": {"formation_energy_with_its_atom_put_in_its_element_eV": 9.6, "element_as": "Ge (space group Fd-3m)", "change_of_net_moment_muB": 0.0}, "structure": {"cell": {"a": 10.918, "b": 10.491, "c": 10.655, "beta": 93.48}, "sites": [["Sc", "8f", 0.0113, 0.1405, 0.4299], ["Sc", "8f", 0.1548, 0.3512, 0.9382], ["Sc", "8f", 0.1767, 0.3152, 0.2454], ["Ge", "4e", 0, 0.8564, 0.25], ["Ge", "8f", 0.1674, 0.3938, 0.544], ["O", "4e", 0, 0.237, 0.25], ["O", "8f", 0.0128, 0.0482, 0.6149], ["O", "8f", 0.0319, 0.3065, 0.5466], ["O", "8f", 0.1366, 0.2305, 0.7805], ["O", "8f", 0.1537, 0.4557, 0.1135], ["O", "8f", 0.1663, 0.2026, 0.075], ["O", "8f", 0.1761, 0.4536, 0.3881], ["O", "8f", 0.1971, 0.1775, 0.3962]], "relaxed_in": "r²SCAN", "starting_structure": "a calculated one from the Materials Project"}, "ground_state": {"method": "r²SCAN", "program": "dft", "energy_above_hull_meV_per_atom": 0, "magnetic_order": "none"}, "notes_on_the_results": {"notes": ["Of the sites that DFT relaxed, the cheapest is Ge2. With no atom moved, it would take 14.87 eV in a run without spin, and perhaps far less with spin.", "Relaxing moves the nearest atoms: 4 O by between 0.82 Å inwards and 0.34 Å outwards. That counts only the distance from the site, and the whole move is up to 2.13 Å. The distances that shorten by 0.4 Å or more, to under 3.6 Å, are 2 O–O from 2.94 to 1.43 Å, 2 O–Sc from 4.00 to 3.11 Å, 1 O–Sc from 4.73 to 3.18 Å, 1 O–Sc from 4.33 to 3.33 Å, 1 O–Sc from 5.01 to 3.36 Å, 1 O–O from 2.85 to 2.33 Å and 2 more, which may include new bonds.", "The crystal's gap in r²SCAN is 4.94 eV, and the vacancy leaves 2.0 electrons in it, about 0.3 eV above the valence band, and 2.0 electrons in it, about 0.7 eV above the valence band, and 2.0 electrons in it, about 1.5 eV above the valence band. Its empty levels lie down to about 0.3 eV under the conduction band.", "A learned potential (PET-OMat) gave DFT its first guess. It also pushed the atoms around this vacancy to look for other minima, and found eight low ones, of which DFT took the six lowest. One of those led DFT to the form that counts. Such a search can miss a still lower one. Six further starting structures for DFT, on one of the sites, had a new bond or two between the vacancy's anions. Those gave no clearly lower form. Also relaxed: Ge2 from another pushed guess, 0.13 eV higher (its largest move is O's 1.67 Å, its shortest new contact is O–O at 1.40 Å and its highest filled level lies about 1.1 eV above the valence band); Ge2 from another pushed guess, 0.17 eV higher (its largest move is O's 1.58 Å, its shortest new contact is O–O at 1.22 Å and its highest filled level lies about 0.5 eV above the valence band); Ge2 from another pushed guess, 0.49 eV higher (its largest move is O's 1.52 Å, its shortest new contact is O–O at 1.43 Å and its highest filled level lies about 1.2 eV above the valence band); Ge2 from another pushed guess, 0.59 eV higher; Ge2 from the undistorted crystal, 0.65 eV higher; Ge2 from another pushed guess, 0.75 eV higher; Ge2 from a starting structure with bonded anions, 1.15 eV higher. A further site was relaxed only with that potential, which can't rule out Ge1.", "The remaining notes are on the crystal's structure and ground state.", "Learned potentials relaxed some other structures of this formula and put them higher, and DFT didn't calculate them, so one may still be lower."]}, "run_times": {"this_property": ["The learned potential PET-OMat, relaxations of a supercell with a vacancy (95 atoms, 2 defect positions): 2.1 min on 16 vCPUs (Intel Xeon).", "r²SCAN relaxation in a fixed cell, 16 runs (4 k-points): from 36 s (96 atoms, 5 steps) to 1.8 min (95 atoms, 25 steps) on 16 vCPUs (AMD EPYC), summing to 19 min.", "r²SCAN single point, 29 runs (95 atoms): from 28 s (4 k-points) to 73 s (16 k-points) on 16 vCPUs (AMD EPYC), summing to 20 min.", "r²SCAN single point, 2 runs (48 atoms): 11 s (8 k-points) and 24 s (32 k-points) on 4 vCPUs (Intel Xeon 6975P-C).", "r²SCAN single point, 4 runs (95 atoms, 4 k-points, spin-polarised): 2.3 to 4.1 min each on 16 vCPUs (AMD EPYC), summing to 12 min.", "Together these used 14 vCPU-hours.", "Its runs, timed or not, include those on the perfect crystal, but not any shared ones behind its element's energy."]}}